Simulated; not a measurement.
{"formula": "Zr3Tc", "space_group": "Immm", "property": "Bader charges", "method": {"name": "r²SCAN, with Bader's analysis of the density", "program": "our DFT code", "known_error": "In our tests on over 100 crystals, our DFT code's and VASP's mean charges of an element differed by 0.01 e in the median, and by about 0.3 e at most, in perchlorates, where our DFT code's match a calculation with all the electrons."}, "notes": ["Sites are numbered by element in the order of the structure's list, and are given only where an element's atoms differ by 0.05 e or more.", "A Bader charge is not an oxidation state: in a salt it's usually smaller, and in an alloy it also counts how the atoms share the space.", "Our own script averages the atoms' charges, and gives any maximum of the density on a bond between two like atoms of a non-metal or metalloid to those atoms.", "Electrons between the atoms, as in an electride, count as an atom's unless the density has a maximum there."], "values": {"mean_charges_e": {"Zr": 0.71, "Tc": -2.13}, "charges_of_unlike_sites_e": {"Zr1": 0.99, "Zr2": 0.57}, "mean_basin_volumes_Å3": {"Zr": 18.4, "Tc": 27.0}}, "structure": {"cell": {"a": 3.366, "b": 4.925, "c": 9.938}, "sites": [["Zr", "2a", 0, 0, 0], ["Zr", "4j", 0.5, 0, 0.2849], ["Tc", "2c", 0.5, 0.5, 0]], "relaxed_in": "r²SCAN", "starting_structure": "a calculated one from the Alexandria database"}, "ground_state": {"method": "r²SCAN", "program": "our DFT code", "energy_above_hull_meV_per_atom": 4, "magnetic_order": "none"}, "run_times": {"this_property": ["Our DFT code, r²SCAN single point with Bader charges (4 atoms, 2,560 k-points): 55 s on 4 vCPUs (Intel Xeon)."]}}